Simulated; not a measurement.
{"formula": "La2MgAu4Zn3", "space_group": "P-4m2", "property": "orbital make-up of the electronic states", "method": {"name": "r²SCAN, with Löwdin's projections of the states", "program": "our DFT code", "known_error": "In our tests on 61 crystals, our DFT code and VASP agreed within 0.05 eV on a centre and 1 point on a share nine times in ten, but another choice of orbitals often changes a share by 10 to 60% of itself, and typically moves a centre by 0.1 eV, or by 0.3 for an early metal's d and 0.7 for a metal's p."}, "notes": ["Our DFT code projects the states on free atoms' orbitals, made orthogonal by Löwdin's method, and our own script averages over energy, so counts and shares are approximate.", "A shell's centre is the mean energy of the middle 80% of its filled states, over all its element's atoms, and its marks are the means around their 10% and 90% points. Its count includes its share of the bonds, so a formally empty shell has one too.", "In our tests against measurement (in arXiv:1505.05245 and arXiv:2007.11150), r²SCAN put the d states of Zn and Cd 1.6 to 3.2 eV too high.", "Energies are from the Fermi level, and states are counted down to −12 eV, or −17 for La 5d and Zn 3d. A shell may have gaps between its marks, so its centre is a mean and needn't be a level. Weight in a distant band can pull a mark far out, and the centre too.", "Densities of states are of both spins, and are converged to about 5%, except beside narrow peaks and in dips. Those at the Fermi level are averaged over about 0.1 eV, so beside a steep edge they take in its tail.", "The d shell of La is wide enough to take in part of the neighbours' states, so its weight in the filled states and at the Fermi level can be too high.", "The f shell of La is empty in the free atom, so its count is mixed in from other states, and its weight in the filled states and at the Fermi level depends much on the projection.", "These states are calculated without spin–orbit coupling, which would split Au 5d."], "caution": "Some of these results are doubtful; see the notes after them.", "values": {"filled_shells": {"La 5d": {"electrons_per_atom": 2.4, "centre_eV": -2.38, "lower_mark_eV": -6.2, "upper_mark_eV": -0.2}, "La 4f": {"electrons_per_atom": 0.2, "centre_eV": -1.84, "lower_mark_eV": -5.4, "upper_mark_eV": -0.1}, "Au 5d": {"electrons_per_atom": 9.7, "centre_eV": -4.92, "lower_mark_eV": -6.3, "upper_mark_eV": -3.9}, "Zn 3d": {"electrons_per_atom": 10.0, "centre_eV": -7.47, "lower_mark_eV": -7.7, "upper_mark_eV": -6.5}}, "states_at_the_fermi_level_per_eV_per_atom": 0.65, "mean_states_per_eV_per_atom_in_ranges_from_the_fermi_level": {"−1.5 to 0 eV": 0.43, "−0.3 to 0 eV": 0.61, "0 to 0.3 eV": 0.68, "0 to 1.5 eV": 0.58}, "shares_at_the_fermi_level_percent": {"La 5d": 41, "La 4f": 5, "Au 5d": 5, "the rest": 49}, "states_at_the_fermi_level_per_eV_per_atom_of_its_element": {"La 5d": 1.34, "La 4f": 0.15, "Au 5d": 0.073, "Zn 3d": 0.009}}, "structure": {"cell": {"a": 4.359, "c": 11.167}, "sites": [["La", "2g", 0, 0.5, 0.2629], ["Mg", "1a", 0, 0, 0], ["Au", "1c", 0.5, 0.5, 0.5], ["Au", "1d", 0, 0, 0.5], ["Au", "2g", 0, 0.5, 0.8569], ["Zn", "1b", 0.5, 0.5, 0], ["Zn", "2g", 0, 0.5, 0.6272]], "relaxed_in": "r²SCAN", "starting_structure": "a calculated one from the Alexandria database"}, "ground_state": {"method": "r²SCAN", "program": "our DFT code", "energy_above_hull_meV_per_atom": 39, "magnetic_order": "none"}, "notes_on_the_results": {"notes": ["Within 1.5 eV of the Fermi level the density of states, per eV and atom and averaged over about 0.1 eV, is highest (0.84) at +0.40 eV. It stays above half of that from −0.83 to +1.18 eV. Within 1.5 eV of the Fermi level it is lowest (0.23) at the lower end of that range.", "The rest of the states lies in shells that aren't named, such as most elements' outer s, or in no orbital, as between the atoms. At the Fermi level it is so large that the named shells are a poor description. Most metals' empty p shells aren't projected on, so their neighbours' counts and shares take in part of that weight."]}, "run_times": {"this_property": ["Our DFT code, r²SCAN single point with density of states (10 atoms, 256 k-points, 1,350-point k-mesh for the density of states): 43 s on 16 vCPUs (Intel Xeon)."]}}